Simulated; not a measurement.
{"formula": "CeTbAgS4", "space_group": "Imma", "property": "band gap", "method": {"name": "HSE06, without phonons or spin–orbit coupling", "program": "our DFT code", "known_error": "In our three tests on gaps that end in an empty f level, HSE06 without spin–orbit coupling lay 0 to 1.1 eV above the measured optical gap."}, "notes": ["HSE06's band edges were sought on its k-mesh, at points where the ground state's bands lie at or near their edges, and where its own levels pointed to a narrower gap. So a place that symmetry doesn't fix is usually taken from those bands, and is only rough.", "Real 4f levels can lie within the gap, and absorb light below it.", "Coordinates of k are in the reciprocal axes of the conventional cell.", "The remaining notes are on the crystal's structure and ground state.", "Tb is calculated as trivalent, with its 4f electrons held in the core, so their moment and levels are left out. Its PAW file is pslibrary's, regenerated with an added f projector that was set by agreement with VASP.", "r²SCAN leaves the 4f electron of trivalent Ce at the Fermi level, which can make an insulator a metal. A partly filled 4f shell has several states in r²SCAN, and a calculation can end in one that is up to 0.1 eV per atom above the lowest."], "caution": "The crystal's structure or ground state is in some doubt; see the notes after the results.", "structure": {"cell": {"a": 7.847, "b": 8.119, "c": 11.176}, "sites": [["Ag", "4e", 0, 0.25, 0.6328], ["Ce", "4a", 0, 0, 0], ["Tb", "4c", 0.25, 0.25, 0.25], ["S", "8h", 0, 0.0155, 0.2422], ["S", "8i", 0.2349, 0.25, 0.0047]], "relaxed_in": "r²SCAN+rVV10", "starting_structure": "a calculated one from the Alexandria database"}, "values": {"band_gap_eV": 1.97, "gap_type": "indirect", "valence_top_at": "Γ", "conduction_bottom_at": "zone-boundary point k = (0, 0, 1)", "least_direct_gap_eV": 2.05, "least_direct_gap_at": "near k = (0.11, 0, 0)"}, "ground_state": {"method": "r²SCAN+rVV10", "program": "our DFT code", "energy_above_hull_meV_per_atom": 71, "band_gap_eV": 1.1, "magnetic_order_without_the_4f_moments_of_Tb": "none"}, "notes_on_the_results": {"notes": ["The remaining notes are on the crystal's structure and ground state.", "Its Ce comes out tetravalent, with no moment, which is doubtful in a compound without N, O, F or Cl: in our tests Ce was trivalent in all 30 such compounds that had a gap and a measured structure, though most of their formulas ask for that. So the real crystal, if it exists, may have moments on Ce, and then a narrower gap or none, whatever the method's usual error."]}, "run_times": {"this_property": ["Our DFT code, HSE06 single point with band energies (14 atoms, 48 k-points, bands at 6 k-points): 2.8 min on 16 vCPUs (AMD EPYC)."]}}